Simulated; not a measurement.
{"formula": "Be2SnGeAs4", "space_group": "I-4", "property": "effective masses", "method": {"name": "r²SCAN without spin–orbit coupling or phonons, as the bare bands' conductivity masses, averaged over each edge's carriers at 300 K", "program": "The DFT code and BoltzTraP2 26.3.1", "known_error": "In our tests against HSE06 with spin–orbit coupling, r²SCAN's mean masses were 8% off for the electrons of 12 semiconductors and 13% off for the holes of nine, which were mostly too light."}, "notes": ["A carrier's mass is the harmonic mean over directions.", "The distance to the next band is the least at one k-point, among the states within 0.1 eV of the edge.", "Spin–orbit coupling on its heavy atoms can change the masses markedly.", "Spin–orbit coupling splits a degenerate valence top, and can make the holes' density-of-states mass lighter.", "Coordinates of k are in the reciprocal axes of the conventional cell.", "The remaining notes are on the crystal's structure and ground state.", "With spin–orbit coupling a gap in r²SCAN is usually too narrow, so it needn't be nearer the real one than the gap without."], "structure": {"cell": {"a": 5.509, "c": 11.078}, "sites": [["Be", "2a", 0, 0, 0], ["Be", "2c", 0, 0.5, 0.25], ["Sn", "2b", 0, 0, 0.5], ["Ge", "2d", 0, 0.5, 0.75], ["As", "8g", 0.21, 0.2363, 0.1298]], "relaxed_in": "r²SCAN", "starting_structure": "a calculated one from the Open Quantum Materials Database"}, "values": {"electron_mass_mₑ": 0.37, "electron_masses_by_direction_mₑ": {"in the ab plane": 0.28, "along c": 0.88}, "electron_density_of_states_mass_mₑ": 0.64, "effective_density_of_conduction_states_at_300_K_per_cm3": 1.3e+19, "conduction_bottom_at": "near k = (0, 0, 0.83)", "distance_to_the_next_conduction_band_eV": 0.03, "hole_mass_mₑ": 0.3, "hole_masses_by_direction_mₑ": {"in the ab plane": 0.28, "along c": 0.36}, "hole_density_of_states_mass_mₑ": 0.74, "effective_density_of_valence_states_at_300_K_per_cm3": 1.6e+19, "valence_top_at": "Γ", "distance_to_the_next_valence_band_eV": 0.0}, "ground_state": {"method": "r²SCAN", "program": "dft", "energy_above_hull_meV_per_atom": 11, "magnetic_order": "none"}, "notes_on_the_results": {"notes": ["Two bands meet at the valence top.", "The remaining notes are on the crystal's structure and ground state.", "At its size, the gap in r²SCAN is typically 20 to 40% too narrow, by our tests, and can be under half the real one."]}, "run_times": {"this_property": ["r²SCAN single point with band energies, 2 runs (8 atoms, 128 k-points): 11 s (bands at 67 k-points) and 16 s (bands at 118 k-points) on 4 vCPUs (AMD EPYC).", "r²SCAN single point with band energies, 4 runs (8 atoms, 128 k-points): from 12 s (bands at 289 k-points) to 17 s (bands at 260 k-points) on 16 vCPUs, summing to 58 s.", "BoltzTraP2, band interpolation and Boltzmann transport (8 atoms, 7 bands, 694 irreducible k-points): 31 s on 4 vCPUs (AMD EPYC).", "Together these used 19 vCPU-minutes."]}}